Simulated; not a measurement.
{"material": "Cmcm HfSi₂(001) on P6₃mc Ru₇B₃(10-10)", "family": "joints between two conductors", "design": {"substrate": "Ru7B3", "film": "HfSi2", "fit": 1}, "method": "One abrupt interface between two stoichiometric slabs in vacuum, at 0 K, with the film strained to the substrate. Indices are on the axes of each space group's standard setting. Each crystal was relaxed beforehand in r²SCAN+rVV10 in VASP. The learned potential PET-MAD ranked its faces and endings, and with D3 chose the arrangement, and but for magnetic metals and some other magnets set the film's thinning and inner displacements and each slab's far face, which DFT holds as they are. r²SCAN+rVV10 in our DFT code (PAW, 480 eV, dipole correction) relaxed up to 6 Å on each side of the interface, and the same atoms of each slab alone, for up to three pairs of endings. The values are those of the pair with the highest work of separation less the cost of its two cuts, which is the potential's less what the bare slabs gain in DFT.", "check_against_measurements": {"summary": "The works were compared with published values for 30 pairs. The 6 pairs of solid elements, whose values rest on estimated surface energies, were 0.27 J/m² off (root mean square), but the 24 of a metal on a carbide, nitride or boride, mostly measured as liquid drops and then raised by 28% (the median by which the solid metals' calculated surface energies exceed their liquids' measured surface tensions), were 1.3 J/m² too high on average, and their differences hardly beat predicting none (1.15 against 1.26 J/m²). The work functions of 41 faces, nearly all of elements, were 0.31 eV off, and 0.11 eV too low on average. Works between other compounds, and the distance, are unchecked. About a fifth of the library was added after this comparison: most of its magnets, ordered alloys and semimetals, every crystal of over 24 atoms, and those with Pr, Nd or a noble gas.", "properties": {"work of separation": {"bar": "missed, with an error in a change of 1.18 J/m², against a bar of 0.45 and 1.44 for predicting no change", "least_change_taken_as_resolved": "1.45 J/m²"}, "contact potential": {"bar": "missed, with an error in a change of 0.41 eV, against a bar of 0.30 and 0.82 for predicting no change", "least_change_taken_as_resolved": "0.45 eV"}}}, "warnings": ["Nothing tests how far the two crystals would react in time, or whether this interface could be grown. Other faces, endings or oxygen contents can give very different values."], "substrate": {"formula": "Ru7B3", "space_group": "P6_3mc", "lattice_lengths_A": [7.454, 7.454, 4.7], "face": "(10-10)", "cells_in_the_ending": 1, "outer_planes_before_relaxing": "Ru₃, B₂ at 0.7 Å, Ru at 1.0 Å, RuB at 1.7 Å", "on_the_relaxed_bare_face": "each element's outermost atom lies at a depth of 0.0 Å for Ru and 0.3 Å for B", "bare_work_function_eV": 4.84}, "film": {"formula": "HfSi2", "space_group": "Cmcm", "lattice_lengths_A": [3.649, 14.542, 3.638], "face": "(001)", "cells_in_the_ending": 1, "outer_planes_before_relaxing": "HfSi₂, HfSi₂ at 1.8 Å", "on_the_relaxed_bare_face": "each element's outermost atom lies at a depth of 0.0 Å for Si and 0.2 Å for Hf", "note": "The lattice lengths are the unstrained crystal's, and the bare levels the strained film's.", "bare_work_function_eV": 4.32}, "fit": "4 cells of HfSi₂(001) on 3 of Ru₇B₃(10-10), with [100] along [1-210], in 105.1 Å² and 204 atoms; the film is strained by +2.1% and −3.0% in the plane and +0.1% along its normal", "values": {"work_of_separation_J_per_m2": 4.61, "shortest_distance_across_A": 2.13, "contact_potential_eV": -0.52}, "standard_errors": {}, "definitions": {"work_of_separation_J_per_m2": "The energy to part the interface into two relaxed slabs, with the film still strained.", "shortest_distance_across_A": "The shortest distance between an atom of the substrate and one of the film.", "contact_potential_eV": "The film's work function less the substrate's, on the bare faces that join."}, "search": ["the learned potential PET-MAD, with D3's dispersion, relaxed 48 placings of 3 pairs of endings, and has a work of separation of 5.10 J/m² for this one", "Ru₇B₃ ends, before relaxing and in one cell of its face, in Ru₃, B₂ at 0.7 Å, Ru at 1.0 Å, RuB at 1.7 Å", "HfSi₂ ends, before relaxing and in one cell of its face, in HfSi₂, HfSi₂ at 1.8 Å"], "other_endings": ["in the same DFT with Ru₇B₃ ending in Ru, Ru₃ at 1.3 Å, B₂ at 1.8 Å, Ru at 2.1 Å (the cut goes through a plane of Ru₃, and leaves it partly filled, with Ru), which ranks 0.64 J/m² behind: contact potential −0.43 eV and work of separation 4.27 J/m², with a bare work function of 4.74 eV for Ru₇B₃ and Si–B nearest across (its joined cell's furthest atom, of Si, moved 1.05 Å)", "in the same DFT with Ru₇B₃ ending in Ru₂, B₂ at 0.4 Å, Ru at 0.8 Å, RuB at 1.5 Å (the cut goes through a plane of Ru₃, and leaves it partly filled, with Ru₂), which ranks 0.66 J/m² behind: contact potential −0.49 eV and work of separation 4.23 J/m², with a bare work function of 4.81 eV for Ru₇B₃ and Si–B nearest across (its joined cell's furthest atom, of Si, moved 1.70 Å; less sure, for a rearranged joined cell)"], "bonding": "shortest distance across 2.13 Å (Si–B, the film's atom first); contacts within 1.17 times their covalent radii and 0.7 Å of both atoms' shortest: Si–B 1.9 per nm² at 2.13 Å, Si–Ru 24.7 per nm² at 2.37–2.90 Å, Hf–B 3.8 per nm² at 2.60–2.67 Å, Hf–Ru 14.3 per nm² at 2.68–3.09 Å", "structure": {"cell_A": [[0.0, 7.454, 0.0], [-14.099, 0.0, 0.0], [0.0, 0.0, 38.4]], "symbols": "Ru Ru Ru B B Ru Ru B Ru Ru Ru Ru B Ru Ru B B Ru Ru Ru Ru Ru Ru B B Ru Ru B Ru Ru Ru Ru B Ru Ru B B Ru Ru Ru Ru Ru Ru B B Ru Ru B Ru Ru Ru Ru B Ru Ru B B Ru Ru Ru Ru Ru Ru B B Ru Ru B Ru Ru Ru Ru B Ru Ru B B Ru Ru Ru Ru Ru Ru B B Ru Ru B Ru Ru Ru Ru B Ru Ru B B Ru Ru Ru Ru Ru Ru B B Ru Ru B Ru Ru Ru Ru B Ru Ru B B Ru Ru Ru Hf Si Si Hf Si Si Hf Si Si Hf Si Si Hf Si Si Hf Si Si Hf Si Si Hf Si Si Hf Si Si Hf Si Si Hf Si Si Hf Si Si Hf Si Si Hf Si Si Hf Si Si Hf Si Si Hf Si Si Hf Si Si Hf Si Si Hf Si Si Hf Si Si Hf Si Si Hf Si Si Hf Si Si Hf Si Si Hf Si Si Hf Si Si Hf Si Si", "substrate_atoms": 120, "positions_from_the_learned_potential_A": [[-9.6, 3.72, 7.18], [-6.26, 6.04, 7.41], [-6.26, 1.41, 7.41], [-8.36, 5.44, 7.44], [-8.35, 2.01, 7.44], [-8.52, 7.45, 8.05], [-7.2, 3.72, 8.33], [-5.85, 7.45, 8.83], [-9.44, 2.34, 9.35], [-9.44, 5.11, 9.35], [-7.11, 6.02, 9.9], [-7.1, 1.43, 9.9], [-8.08, 3.73, 10.31], [-9.39, 7.45, 10.65], [-6.23, 3.73, 11.29], [-5.81, 1.61, 11.58], [-5.81, 5.84, 11.58], [-8.57, 2.37, 12.01], [-8.57, 5.09, 12.01], [-7.04, 0.0, 12.24], [-9.39, 0.0, 13.35], [-6.26, 2.35, 13.6], [-6.26, 5.11, 13.61], [-8.21, 1.62, 14.07], [-8.21, 5.84, 14.07], [-8.48, 3.73, 14.5], [-7.06, 0.0, 14.99], [-5.91, 3.73, 15.28], [-9.37, 6.11, 15.84], [-9.37, 1.35, 15.84], [-7.02, 2.29, 16.42], [-7.02, 5.18, 16.43], [-8.08, 0.0, 16.95], [-9.42, 3.73, 17.07], [-6.16, 0.0, 17.99], [-5.86, 5.11, 18.19], [-5.86, 2.37, 18.19], [-8.64, 5.97, 18.54], [-8.63, 1.49, 18.54], [-7.19, 3.73, 19.65], [-4.91, 3.72, 7.18], [-1.56, 6.04, 7.41], [-1.56, 1.41, 7.41], [-3.66, 5.44, 7.44], [-3.65, 2.01, 7.44], [-3.82, 7.45, 8.05], [-2.51, 3.72, 8.33], [-1.15, 7.45, 8.83], [-4.74, 2.34, 9.35], [-4.74, 5.11, 9.35], [-2.41, 6.02, 9.9], [-2.4, 1.43, 9.9], [-3.38, 3.73, 10.31], [-4.7, 7.45, 10.65], [-1.53, 3.73, 11.29], [-1.11, 1.61, 11.58], [-1.11, 5.84, 11.58], [-3.87, 2.37, 12.01], [-3.87, 5.09, 12.01], [-2.34, 0.0, 12.24], [-4.69, 0.0, 13.35], [-1.53, 2.37, 13.56], [-1.52, 5.09, 13.57], [-3.48, 1.63, 14.02], [-3.48, 5.82, 14.03], [-3.94, 3.73, 14.36], [-2.35, 0.01, 14.89], [-1.06, 3.72, 15.2], [-4.74, 6.09, 15.71], [-4.74, 1.38, 15.71], [-2.38, 2.34, 16.16], [-2.38, 5.12, 16.14], [-3.54, 0.01, 16.76], [-4.7, 3.73, 17.04], [-1.5, 0.01, 17.44], [-1.33, 5.38, 17.9], [-1.34, 2.08, 17.95], [-3.78, 5.95, 18.26], [-3.79, 1.52, 18.26], [-2.04, 3.75, 19.04], [-0.21, 3.72, 7.18], [-10.96, 6.04, 7.41], [-10.96, 1.41, 7.41], [-13.06, 5.44, 7.44], [-13.05, 2.01, 7.44], [-13.22, 7.45, 8.05], [-11.9, 3.72, 8.33], [-10.55, 7.45, 8.83], [-0.04, 2.34, 9.35], [-0.04, 5.11, 9.35], [-11.81, 6.02, 9.9], [-11.8, 1.43, 9.9], [-12.78, 3.73, 10.31], [-14.09, 7.45, 10.65], [-10.93, 3.73, 11.29], [-10.5, 1.61, 11.58], [-10.5, 5.84, 11.58], [-13.27, 2.37, 12.01], [-13.27, 5.09, 12.01], [-11.74, 0.0, 12.24], [-14.09, 0.0, 13.35], [-10.85, 2.35, 13.62], [-10.85, 5.11, 13.62], [-12.81, 1.6, 13.98], [-12.81, 5.85, 13.98], [-13.23, 3.73, 14.35], [-11.71, 0.0, 14.92], [-10.53, 3.73, 15.24], [-0.02, 6.07, 15.64], [-0.01, 1.39, 15.64], [-11.77, 2.28, 16.23], [-11.77, 5.18, 16.23], [-12.84, 0.0, 16.8], [-0.13, 3.73, 17.1], [-10.96, 0.0, 17.93], [-10.57, 5.34, 17.94], [-10.57, 2.11, 17.93], [-13.44, 6.05, 18.26], [-13.43, 1.42, 18.25], [-11.9, 3.73, 18.48], [-4.49, 0.01, 31.0], [-9.53, 0.01, 31.22], [-6.54, 1.87, 30.96], [-8.67, 1.87, 29.29], [-3.8, 1.87, 29.26], [-6.58, 0.01, 29.3], [-4.53, 0.01, 27.42], [-9.32, 0.01, 27.43], [-6.58, 1.87, 27.41], [-8.64, 1.87, 25.61], [-3.84, 1.87, 25.61], [-6.59, 0.01, 25.61], [-4.53, 0.0, 23.8], [-9.26, 0.01, 23.81], [-6.6, 1.89, 23.75], [-8.68, 1.88, 21.91], [-3.74, 1.92, 21.99], [-6.61, 0.01, 22.02], [-4.39, 7.45, 20.39], [-9.47, 0.01, 20.1], [-6.61, 1.44, 19.97], [-11.54, 5.6, 31.0], [-2.48, 5.6, 31.22], [-13.59, 0.01, 30.96], [-1.62, 0.01, 29.29], [-10.85, 0.01, 29.26], [-13.63, 5.6, 29.3], [-11.57, 5.6, 27.42], [-2.27, 5.6, 27.43], [-13.63, 0.01, 27.41], [-1.6, 0.01, 25.61], [-10.89, 0.01, 25.61], [-13.64, 5.6, 25.61], [-11.56, 5.57, 23.8], [-2.28, 5.57, 23.82], [-13.6, 0.0, 23.81], [-1.6, 0.01, 22.1], [-10.82, 0.01, 22.06], [-13.66, 5.57, 22.01], [-11.57, 5.72, 20.27], [-1.97, 6.02, 19.87], [-13.76, 0.01, 20.19], [-4.49, 3.73, 31.0], [-9.53, 3.73, 31.22], [-6.54, 5.6, 30.96], [-8.67, 5.6, 29.29], [-3.8, 5.6, 29.26], [-6.58, 3.73, 29.3], [-4.53, 3.73, 27.42], [-9.32, 3.73, 27.43], [-6.58, 5.6, 27.41], [-8.64, 5.6, 25.61], [-3.84, 5.6, 25.61], [-6.59, 3.73, 25.61], [-4.53, 3.74, 23.81], [-9.33, 3.73, 23.76], [-6.6, 5.58, 23.75], [-8.68, 5.58, 21.91], [-3.71, 5.54, 21.97], [-6.59, 3.73, 22.02], [-4.51, 3.73, 20.05], [-9.59, 3.74, 19.56], [-6.62, 6.02, 19.97], [-11.54, 1.87, 31.0], [-2.48, 1.87, 31.22], [-13.59, 3.73, 30.96], [-1.62, 3.73, 29.29], [-10.85, 3.73, 29.26], [-13.63, 1.87, 29.3], [-11.57, 1.87, 27.42], [-2.27, 1.87, 27.43], [-13.63, 3.73, 27.41], [-1.6, 3.73, 25.61], [-10.89, 3.74, 25.61], [-13.64, 1.87, 25.61], [-11.56, 1.89, 23.8], [-2.28, 1.9, 23.82], [-13.63, 3.73, 23.78], [-1.62, 3.73, 21.95], [-10.74, 3.73, 21.89], [-13.66, 1.91, 22.01], [-11.57, 1.75, 20.27], [-2.1, 1.54, 19.97], [-13.79, 3.72, 19.94]], "relaxed_positions_A": [[-9.6, 3.72, 7.18], [-6.26, 6.04, 7.41], [-6.26, 1.41, 7.41], [-8.36, 5.44, 7.44], [-8.35, 2.01, 7.44], [-8.52, 7.45, 8.05], [-7.2, 3.72, 8.33], [-5.85, 7.45, 8.83], [-9.44, 2.34, 9.35], [-9.44, 5.11, 9.35], [-7.11, 6.02, 9.9], [-7.1, 1.43, 9.9], [-8.08, 3.73, 10.31], [-9.39, 7.45, 10.65], [-6.23, 3.73, 11.29], [-5.81, 1.61, 11.58], [-5.81, 5.84, 11.58], [-8.57, 2.37, 12.01], [-8.57, 5.09, 12.01], [-7.04, 0.0, 12.24], [-9.39, 0.0, 13.35], [-6.26, 2.35, 13.61], [-6.26, 5.11, 13.61], [-8.23, 1.62, 14.07], [-8.23, 5.83, 14.07], [-8.54, 3.73, 14.48], [-7.05, 0.0, 14.98], [-5.89, 3.73, 15.28], [-9.39, 6.1, 15.84], [-9.39, 1.35, 15.84], [-7.04, 2.29, 16.41], [-7.04, 5.17, 16.41], [-8.07, 0.0, 16.97], [-9.46, 3.73, 17.12], [-6.13, -0.0, 17.99], [-5.94, 5.03, 18.23], [-5.94, 2.43, 18.23], [-8.62, 5.95, 18.51], [-8.62, 1.51, 18.51], [-7.27, 3.73, 19.82], [-4.91, 3.72, 7.18], [-1.56, 6.04, 7.41], [-1.56, 1.41, 7.41], [-3.66, 5.44, 7.44], [-3.65, 2.01, 7.44], [-3.82, 7.45, 8.05], [-2.51, 3.72, 8.33], [-1.15, 7.45, 8.83], [-4.74, 2.34, 9.35], [-4.74, 5.11, 9.35], [-2.41, 6.02, 9.9], [-2.4, 1.43, 9.9], [-3.38, 3.73, 10.31], [-4.7, 7.45, 10.65], [-1.53, 3.73, 11.29], [-1.11, 1.61, 11.58], [-1.11, 5.84, 11.58], [-3.87, 2.37, 12.01], [-3.87, 5.09, 12.01], [-2.34, 0.0, 12.24], [-4.69, 0.0, 13.35], [-1.53, 2.37, 13.58], [-1.53, 5.08, 13.58], [-3.49, 1.63, 14.03], [-3.49, 5.83, 14.03], [-3.92, 3.73, 14.33], [-2.37, 0.0, 14.92], [-1.05, 3.73, 15.27], [-4.75, 6.08, 15.73], [-4.75, 1.38, 15.73], [-2.38, 2.32, 16.22], [-2.38, 5.14, 16.22], [-3.61, 0.0, 16.86], [-4.72, 3.73, 17.05], [-1.55, 0.0, 17.45], [-1.35, 5.4, 18.03], [-1.35, 2.05, 18.04], [-3.83, 5.88, 18.3], [-3.83, 1.58, 18.3], [-2.03, 3.73, 19.1], [-0.21, 3.72, 7.18], [-10.96, 6.04, 7.41], [-10.96, 1.41, 7.41], [-13.06, 5.44, 7.44], [-13.05, 2.01, 7.44], [-13.22, 7.45, 8.05], [-11.9, 3.72, 8.33], [-10.55, 7.45, 8.83], [-0.04, 2.34, 9.35], [-0.04, 5.11, 9.35], [-11.81, 6.02, 9.9], [-11.8, 1.43, 9.9], [-12.78, 3.73, 10.31], [-14.09, 7.45, 10.65], [-10.93, 3.73, 11.29], [-10.5, 1.61, 11.58], [-10.5, 5.84, 11.58], [-13.27, 2.37, 12.01], [-13.27, 5.09, 12.01], [-11.74, 0.0, 12.24], [-14.09, 0.0, 13.35], [-10.84, 2.35, 13.62], [-10.84, 5.11, 13.62], [-12.82, 1.61, 13.99], [-12.82, 5.84, 13.99], [-13.23, 3.73, 14.36], [-11.7, 0.0, 14.9], [-10.57, 3.73, 15.29], [-0.03, 6.08, 15.65], [-0.03, 1.37, 15.66], [-11.78, 2.26, 16.24], [-11.78, 5.2, 16.24], [-12.85, 0.0, 16.82], [-0.12, 3.73, 17.16], [-10.95, 0.0, 17.97], [-10.62, 5.34, 18.0], [-10.62, 2.12, 18.0], [-13.43, 6.04, 18.28], [-13.43, 1.41, 18.28], [-11.86, 3.73, 18.56], [-4.58, 0.0, 31.1], [-9.62, 0.0, 31.32], [-6.63, 1.86, 31.07], [-8.76, 1.87, 29.39], [-3.89, 1.87, 29.36], [-6.67, 0.0, 29.4], [-4.62, 0.0, 27.52], [-9.41, 0.0, 27.54], [-6.67, 1.87, 27.52], [-8.73, 1.87, 25.72], [-3.93, 1.87, 25.72], [-6.68, 0.0, 25.72], [-4.6, 0.0, 23.89], [-9.34, 0.0, 23.89], [-6.7, 1.87, 23.83], [-8.75, 1.88, 21.97], [-3.87, 1.92, 22.09], [-6.67, 0.0, 22.07], [-4.48, 7.45, 20.45], [-9.53, 0.0, 20.09], [-6.65, 1.45, 19.98], [-11.63, 5.59, 31.1], [-2.57, 5.59, 31.32], [-13.68, 0.0, 31.07], [-1.71, 0.0, 29.39], [-10.94, 0.0, 29.36], [-13.72, 5.59, 29.4], [-11.66, 5.59, 27.52], [-2.36, 5.59, 27.54], [-13.72, 0.0, 27.52], [-1.69, 0.0, 25.72], [-10.98, 0.0, 25.72], [-13.73, 5.59, 25.72], [-11.63, 5.57, 23.91], [-2.37, 5.57, 23.91], [-13.7, 0.0, 23.89], [-1.69, 0.0, 22.17], [-10.9, 0.0, 22.13], [-13.74, 5.58, 22.09], [-11.65, 5.71, 20.36], [-2.27, 5.88, 20.12], [-13.88, -0.0, 20.21], [-4.58, 3.73, 31.1], [-9.62, 3.73, 31.32], [-6.63, 5.59, 31.07], [-8.76, 5.59, 29.39], [-3.89, 5.59, 29.36], [-6.67, 3.73, 29.4], [-4.62, 3.73, 27.52], [-9.41, 3.73, 27.54], [-6.67, 5.59, 27.52], [-8.73, 5.59, 25.72], [-3.93, 5.59, 25.72], [-6.68, 3.73, 25.72], [-4.61, 3.73, 23.92], [-9.39, 3.73, 23.85], [-6.7, 5.59, 23.83], [-8.75, 5.58, 21.97], [-3.86, 5.54, 22.09], [-6.67, 3.73, 22.13], [-4.58, 3.73, 20.13], [-9.66, 3.73, 19.7], [-6.65, 6.01, 19.98], [-11.63, 1.86, 31.1], [-2.57, 1.87, 31.32], [-13.68, 3.73, 31.07], [-1.71, 3.73, 29.39], [-10.94, 3.73, 29.36], [-13.72, 1.87, 29.4], [-11.66, 1.87, 27.52], [-2.36, 1.87, 27.54], [-13.72, 3.73, 27.52], [-1.69, 3.73, 25.72], [-10.98, 3.73, 25.72], [-13.73, 1.87, 25.72], [-11.63, 1.89, 23.91], [-2.37, 1.89, 23.91], [-13.72, 3.73, 23.87], [-1.69, 3.73, 22.04], [-10.84, 3.73, 21.99], [-13.74, 1.88, 22.08], [-11.65, 1.75, 20.36], [-2.29, 1.6, 20.13], [-13.82, 3.72, 19.97]], "largest_force_eV_per_A": 0.025}, "run_times": ["structure search with the learned potential PET-MAD and D3 (204 atoms): 604 s on 16 vCPUs (AMD EPYC).", "r²SCAN+rVV10 relaxation of a slab in our DFT code, 7 runs (84 to 204 atoms): 159 to 2,948 s each on 16 vCPUs (Intel Xeon).", "r²SCAN+rVV10 single point of a slab in our DFT code, 7 runs (84 to 204 atoms): 95 to 701 s each on 16 vCPUs (Intel Xeon)."]}